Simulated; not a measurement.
{"formula": "Cs2RbPaS4", "space_group": "P2/m", "property": "effective masses", "method": {"name": "r²SCAN+rVV10 without spin–orbit coupling or phonons, as the bare bands' conductivity masses, averaged over each edge's carriers at 300 K", "program": "The DFT code and BoltzTraP2 26.3.1"}, "notes": ["A carrier's mass is the harmonic mean over directions.", "The distance to the next band is the least at one k-point, among the states within 0.1 eV of the edge.", "Values are capped at 50 mₑ. A heavier mass is only rough, and the interpolation's noise can make it far too light.", "In reality an actinide's 5f bands are much changed by spin–orbit coupling and by correlation, which are left out, so the figures for any edge that is made of them are only a rough guide.", "Coordinates of k are in the reciprocal axes of the conventional cell.", "The remaining notes are on the crystal's structure and ground state.", "Few compounds of Pa have been made, so a missing competing phase is likelier than usual.", "The gap in r²SCAN+rVV10 is typically 20 to 30% too narrow, by our tests.", "With spin–orbit coupling a gap in r²SCAN+rVV10 is usually too narrow, so it needn't be nearer the real one than the gap without."], "caution": "Some of these results are doubtful; see the notes after them.", "values": {"electron_mass_mₑ": 6.7, "electron_masses_by_direction_mₑ": {"along b": 2.7, "along [101]": 12, "at 3° from [10−1]": "over 50"}, "electron_density_of_states_mass_mₑ": 13, "effective_density_of_conduction_states_at_300_K_per_cm3": 1.1e+21, "conduction_bottom_at": "zone-boundary point k = (0.5, 0.5, 0)", "distance_to_the_next_conduction_band_eV": 0.0, "hole_mass_mₑ": 1.3, "hole_masses_by_direction_mₑ": {"at 19° from c": 1.1, "along b": 1.2, "at 19° from the normal to the bc plane": 2.1}, "hole_density_of_states_mass_mₑ": 1.5, "effective_density_of_valence_states_at_300_K_per_cm3": 4.4e+19, "valence_top_at": "zone-boundary point k = (0.5, 0, −0.5)", "distance_to_the_next_valence_band_eV": 0.32}, "structure": {"cell": {"a": 7.929, "b": 4.242, "c": 8.303, "beta": 107.86}, "sites": [["Cs", "1a", 0, 0, 0], ["Cs", "1e", 0.5, 0.5, 0], ["Rb", "1f", 0, 0.5, 0.5], ["Pa", "1g", 0.5, 0, 0.5], ["S", "2m", 0.2995, 0, 0.6874], ["S", "2n", 0.31, 0.5, 0.3161]], "relaxed_in": "r²SCAN+rVV10", "starting_structure": "a calculated one from the Alexandria database"}, "ground_state": {"method": "r²SCAN+rVV10", "program": "dft", "energy_above_hull_meV_per_atom": 0, "magnetic_order": "none"}, "notes_on_the_results": {"notes": ["Electrons, whose edge lies at the zone-boundary point k = (0.5, 0.5, 0): 2.74 mₑ along b, 12.3 along [101] and 590 at 3° from [10−1], with a harmonic mean of 6.69. Their density-of-states mass, with all bands and valleys, is 12.7 mₑ. Two bands meet at the edge, to within 5 meV."], "on_the_method": {"known_error": "We have no test on bands as narrow as its electrons', whose masses depend strongly on the functional, and whose real carriers often hop as small polarons."}}, "run_times": {"this_property": ["r²SCAN+rVV10 single point with band energies, 5 runs (8 atoms, 36 k-points): from 4 s (bands at 63 k-points) to 10 s (bands at 289 k-points) on 16 vCPUs, summing to 38 s.", "BoltzTraP2, band interpolation and Boltzmann transport (8 atoms, 6 bands, 556 irreducible k-points): 6 s on 4 vCPUs (Intel Xeon).", "Together these used 11 vCPU-minutes."]}}